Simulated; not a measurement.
{"formula": "BaMgGe", "space_group": "P2_13", "property": "relaxed structure and formation energy", "method": {"name": "r²SCAN", "program": "dft", "known_error": "On alloys and other crystals with few anions or none in our tests, it missed measured formation enthalpies by 0.05 eV per atom and volumes by 1.5% on average. Its competing phases and elements may have used any of our builds. Put on one zero, their energies agreed within 0.13 meV per atom in nine of ten, but about one magnetic run in fifty ended in another state."}, "notes": ["A learned potential took the relaxation's first steps, and DFT finished it. No distortion of lower symmetry was looked for, except any that an order of spins or orbitals brings, so the crystal may be unstable against one.", "The hull is built from a list of measured and predicted phases of these elements, in the same method. Most of those were relaxed by a learned potential and then loosely by DFT, which in a few left the potential's cell as it was.", "The formation energy is relative to bcc Ba, hcp Mg and diamond Ge."], "values": {"formation_energy_eV_per_atom": -0.564, "energy_above_hull_meV_per_atom": 79, "cohesive_energy_eV_per_atom": 3.11, "band_gap_eV": 0.79, "gap_is_direct": false, "least_direct_gap_eV": 1.19, "density_g_per_cm3": 4.05, "volume_Å3_per_atom": 31.98, "magnetic_order": "none", "dimensions_of_bonding": 3, "is_polar": false, "nearest_neighbours_Å": {"Mg–Ge": 2.69, "Ba–Ge": 3.38}, "neighbours": {"Ba": "4 Ge (3 at 3.38 and 1 at 3.47 Å) and 7 Mg (3 at 3.77, 1 at 3.95 and 3 at 3.99 Å)", "Mg": "3 Ge at 2.69 Å and 7 Ba (3 at 3.77, 1 at 3.95 and 3 at 3.99 Å)", "Ge": "3 Mg at 2.69 Å and 4 Ba (3 at 3.38 and 1 at 3.47 Å)"}, "lowest_mixture_of_other_formulas": [{"formula": "Ba5Mg19Ge12", "space_group": "P-62m", "share_of_atoms": 0.632, "formation_energy_eV_per_atom": -0.485, "structure_is_by_analogy": true}, {"formula": "Ba2Ge", "space_group": "Pnma", "share_of_atoms": 0.368, "formation_energy_eV_per_atom": -0.64, "structure_is_from": "the Materials Project"}], "energy_above_that_mixture_meV_per_atom": -22}, "measured": ["Measured on BaMgGe (anti-PbFCl type, P4/nmm): density 4.54 g/cm³ (directly measured density).", "Measured on BaMgGe (anti-PbFCl type, P4/nmm): density 4.56 g/cm³ (from cell volume, X-ray).", "Measured on BaMgGe (P4/nmm): volume 28.42 Å³/atom (diffraction)."], "structure": {"cell": {"a": 7.267}, "sites": [["Ba", "4a", 0.0849, 0.0849, 0.0849], ["Mg", "4a", 0.3988, 0.3988, 0.3988], ["Ge", "4a", 0.8091, 0.8091, 0.8091]], "relaxed_in": "r²SCAN", "before_relaxation": {"source": "a calculated one from the Alexandria database", "space_group": "P2_13", "cell": {"a": 7.303}, "sites": [["Ba", "4a", 0.0848, 0.0848, 0.0848], ["Mg", "4a", 0.3996, 0.3996, 0.3996], ["Ge", "4a", 0.8075, 0.8075, 0.8075]]}}, "notes_on_the_results": {"notes": ["The crystal lies 79 meV per atom above another structure of this formula, a measured one (COD 9008328) in space group P4/nmm. That structure has a formation energy of −0.643 eV per atom and 28.8 Å³ per atom, and is listed with 6 atoms in its primitive cell. On its own mesh of k-points, that structure's gap is zero in r²SCAN.", "No moments survive from a start with parallel spins.", "The band gap is indirect, from M to Γ. The least direct gap lies at a point near k = (0.4, 0.4, 0). Here k is in the reciprocal axes of the conventional cell.", "At its size, the gap in r²SCAN is typically 20 to 40% too narrow, by our tests, and can be under half the real one."]}, "run_times": {"relaxation_and_ground_state": ["The learned potential PET-MAD, first guess at the structure, which DFT may not use (12 atoms): 16 s on 4 vCPUs (Intel Xeon).", "r²SCAN single point, 2 runs (12 atoms): 12 s (5×5×5 k-mesh) and 15 s (32 k-points, spin-polarised) on 4 vCPUs (AMD EPYC).", "r²SCAN relaxation (12 atoms, 54 k-points, 4 steps): 25 s on 4 vCPUs (AMD EPYC).", "r²SCAN single point with band energies, 3 runs (12 atoms, 54 k-points): from 11 s (bands at 7 k-points) to 25 s (bands at 36 k-points) on 4 vCPUs (AMD EPYC), summing to 58 s.", "Together these used 8.4 vCPU-minutes."]}}